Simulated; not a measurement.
{"step": "Al(N(CH3)2)2* + TaCl5* → Al(N(CH3)2)2Cl* + TaCl4*", "face": "Al₃Ta(110)", "about": "Part of a network of reactions for the thermal atomic layer deposition of Al3Ta on itself. The slab was cut from the crystal at rev-vdW-DF2's lattice (a = 3.846, c = 8.550 Å), and is 8.1 Å thick, with its lowest 57% of atoms held and Al outermost. In rev-vdW-DF2 it had the lowest surface energy of 23 endings of 9 low-index faces that aren't polar, each in its smallest cell, at chemical potentials midway between those of the film's equilibria with its two neighbouring solids. In rev-vdW-DF2's tests of this slab with Cl, CO and an adatom, a finer k-mesh than the energies' moved an energy of adsorption by up to 0.01 eV (0.7%), a wider cell (where the site was the same) by 0.01 eV (0.6%), and more held layers by 0.04 eV (2.3%), where the percentages are of those energies' mean size.", "method": "Plane-wave PAW DFT in our DFT code. rev-vdW-DF2 made the structures and vibrations, from starts that learned potentials proposed, and r²SCAN+rVV10, optB88-vdW and RPBE are single points on those structures. optB88-vdW is close kin to rev-vdW-DF2, so their agreement shows little, and RPBE has no dispersion, so it binds large fragments too weakly. A star marks what is adsorbed. Each fragment is alone in its cell on a clean face, where a film that grows is crowded and rough. Energies are electronic, with no zero-point energy unless they say so. The slab is Al88Ta24, with its lowest 64 atoms held, in a cell of 1.86 nm² by 27.5 Å, with a dipole correction. Its k-mesh is 2×2 shifted for structures and 3×3 shifted for energies, which are extrapolated from a Gaussian smearing of 0.2 eV. Each energy had a search for lower electronic states. rev-vdW-DF2's also tested for a magnet, and the other methods have spin only where it found one. Wavenumbers are with the slab held still, so by the reduced mass the stretch of a bond to one of its atoms is too low, by up to about half where that atom is much the lighter. Reactants and products are each at their lowest found, and apart, from runs that aren't among those timed here. For a metal complex that any cycle doses, a whole silane, H2, O2, O3 and N2O, that is only among the forms in which it lands from the gas. Atoms count as bonded within 1.22 times the sum of their covalent radii plus 0.1 Å, and hollows of different stacking aren't told apart.", "search": "The learned potential PET-MAD began 18 scans and 40 guesses with the bonds half made, and refined the lowest, which it also tried at 24 other places. Another learned potential climbed from 32 copies of the lowest tops. DFT tried 2 of the lowest paths, and a lower one may exist. Moves between sites and conformers are taken to be faster than the step. One calculator jumped between all these structures, which is the likely cause of any warning on its trajectory's energy.", "known_errors": ["Against 15 barriers of small molecules on Ru, Rh, Ir and NiAl, derived from measurements (three are those of functionals that match molecular beams, one of them RPBE), the mean absolute error was 0.41 eV (46% of the mean size) in rev-vdW-DF2, 0.50 (55%) in r²SCAN+rVV10, 0.35 (39%) in optB88-vdW and 0.16 (18%) in RPBE. On average rev-vdW-DF2 put the 7 from the gas 0.56 eV (77%) too low, the 5 splittings on the surface 0.29 eV (31%) too low and the 3 recombinations 0.28 eV (22%) too high. In rev-vdW-DF2, 29 differences between them of over 0.2 eV (0.87 on average) were 58% off, and 86% had the right sign. So rev-vdW-DF2 missed our pass mark (0.2 eV and 25%, with differences under 50% off and 85% right in sign). RPBE met it. Trends between faces are barely tested. No measured case had a halogen, a precursor or a large ligand, or was on Mo or a silicide.", "In all 26 whole reactions that were checked against tabulated enthalpies (of metal halides, carbonyls and RuO₄), all four methods put the way from the gaseous precursor to the film too far uphill, by a mean 1.6 to 1.9 eV a molecule (47% to 57% of the mean size). Their spread doesn't show this error, and how it's shared among the steps is unknown.", "A random 162 steps were searched again on PET-MAD alone, about three times as hard and from another seed. In rev-vdW-DF2 its top was over 0.1 eV lower (about 14% of a typical barrier) in 24, and that much higher in 11. Only 10 of the lower ones were converged saddles that lead to the products, and those were at most 0.5 eV lower.", "As a test of the program alone, VASP made r²SCAN+rVV10 single points on the same structures for 1099 steps of smaller fragments without spin. Its barriers differed from our DFT code's by a mean 0.004 eV (0.6% of their mean size), and by at most 0.03."], "outcome": "The top is a saddle that was converged on DFT's forces, with a negative curvature along its mode. DFT relaxations from its two sides gave the structures before and after it. Those could stop at 0.05 eV/Å, so either may be a shelf and no true minimum.", "top_above_the_reactants_eV": {"rev-vdW-DF2": -0.02, "r²SCAN+rVV10": 0.06, "optB88-vdW": -0.04, "RPBE": 0.24, "range": "0.28 eV, of values near zero (0.10 eV without RPBE)"}, "reaction_energy_eV": {"rev-vdW-DF2": -1.6, "r²SCAN+rVV10": -1.62, "optB88-vdW": -1.63, "RPBE": -1.38, "range": "0.25 eV, 16% of their mean size (0.03 eV without RPBE)", "signs": "agree"}, "rates": {"about": "By transition-state theory, at kT/h over the highest in free energy of the top and the two sides, with no tunnelling, diffusion or count of equivalent paths. Where two fragments meet, a constant is per site, and is to be multiplied by both coverages. The adsorbate's atoms vibrate harmonically on a rigid slab, with imaginary modes and those under 50 cm⁻¹ raised to that, which understates the entropy of what is loosely bound.", "°C": [200, 300, 400], "forward": {"rev-vdW-DF2_zero_point_change_to_the_top_eV": 0.02, "rev-vdW-DF2_prefactor_over_the_top_at_300_°C_per_s": "6.9e+11", "log10_rate_constant_per_s": {"rev-vdW-DF2": [11.8, 11.8, 11.8], "r²SCAN+rVV10": [11.1, 11.2, 11.3], "optB88-vdW": [12.1, 12.1, 12.0], "RPBE": [9.1, 9.6, 9.9], "range": [3.0, 2.5, 2.1], "range_without_RPBE": [1.0, 0.9, 0.7]}}, "backward": {"rev-vdW-DF2_zero_point_change_to_the_top_eV": -0.02, "rev-vdW-DF2_prefactor_over_the_top_at_300_°C_per_s": "3.4e+12", "log10_rate_constant_per_s": {"rev-vdW-DF2": [-4.2, -1.2, 0.8], "r²SCAN+rVV10": [-5.1, -2.0, 0.2], "optB88-vdW": [-4.2, -1.2, 0.8], "RPBE": [-4.5, -1.5, 0.6], "range": [0.9, 0.8, 0.6], "range_without_RPBE": [0.9, 0.8, 0.6]}}}, "in_rev-vdW-DF2": {"apart": {"Al(N(CH3)2)2*": "Al to 4 Al and 1 Ta; N to 1 Al (×2)", "TaCl5*": "Ta to 4 Al and 1 Ta; Cl to 1 Al (×4)", "Al(N(CH3)2)2Cl*": "Al to 4 Al and 1 Ta; N to 1 Al (×2)", "TaCl4*": "Ta to 4 Al and 1 Ta; Cl to 1 Al (×4)"}, "along_the_path": {"before": {"eV_against_the_top_on_the_structures_mesh": -0.12, "parting_Ta20–Cl25_Å": 2.52, "forming_Al1–Cl25_Å": 4.81, "bonded": "Al to 3 Al and 1 Ta; N to 1 Al (×2); Ta to 4 Al and 1 Ta; Cl to 1 Al (×4)"}, "top": {"eV_against_the_top_on_the_structures_mesh": 0.0, "parting_Ta20–Cl25_Å": 2.53, "forming_Al1–Cl25_Å": 3.66, "bonded": "Al to 2 Al and 1 Ta; N to 1 Al (×2); Ta to 4 Al and 1 Ta; Cl to 1 Al (×4)"}, "after": {"eV_against_the_top_on_the_structures_mesh": -1.44, "parting_Ta20–Cl25_Å": 4.82, "forming_Al1–Cl25_Å": 2.18, "bonded": "Al to 2 Al and 1 Ta; N to 1 Al (×2); Ta to 4 Al and 1 Ta; Cl to 1 Al (×4)"}}, "at_the_top": {"bonds_to_the_slab_Å": {"Al1–Ta(s)": [2.63], "Al1–Al(s)": [2.7, 2.71], "N6–Al(s)": [2.09], "N15–Al(s)": [2.08], "Ta20–Al(s)": [2.85, 3.07, 3.14, 3.3], "Ta20–Ta(s)": [2.98], "Cl22–Al(s)": [2.29], "Cl23–Al(s)": [2.27], "Cl24–Al(s)": [2.31], "Cl25–Al(s)": [2.67]}, "own_bonds_Å": {"Al1–N6": 1.95, "C2–N6": 1.48, "N6–C7": 1.49, "Al1–N15": 1.95, "C11–N15": 1.48, "N15–C16": 1.48, "Ta20–Cl21": 2.43, "Ta20–Cl22": 2.55, "Ta20–Cl23": 2.57, "Ta20–Cl24": 2.59, "Ta20–Cl25": 2.53}, "bader_charge_e": -2.55, "bader_charges_e": {"Al1": 1.37, "C2": 0.3, "N6": -1.5, "C7": 0.29, "C11": 0.29, "N15": -1.51, "C16": 0.29, "Ta20": 1.43, "Cl21": -0.58, "Cl22": -0.76, "Cl23": -0.77, "Cl24": -0.76, "Cl25": -0.73}, "work_function_eV": {"clean": 4.01, "with_it": 4.16}, "d_band_centre_of_the_bonded_atoms_when_clean_eV": 0.47, "moment_of_the_cell_μB": 0.41, "largest_move_of_a_slab_atom_Å": 0.23, "wavenumbers_cm-1": "24i 45 54 60 76 77 88 94 109 115 123 130 135 140 159 179 190 193 197 202 209 215 224 230 243 245 248 259 268 273 286 287 338 346 376 412 431 507 532 880 885 1010 1013 1072 1075 1082 1086 1131 1133 1198 1203 1382 1386 1406 1411 1414 1416 1427 1435 1443 1452 1452 1459 2897 2902 2905 2906 2956 2957 2961 2965 2966 2987 2996 2997", "structure_Å": "Al1 0.00 0.00 1.34; C2 -2.54 -0.26 2.95; H3 -3.43 -0.91 3.06; H4 -2.16 -0.02 3.95; H5 -2.86 0.67 2.45; N6 -1.51 -0.95 2.14; C7 -1.15 -2.21 2.86; H8 -2.01 -2.90 2.87; H9 -0.85 -1.99 3.90; H10 -0.31 -2.72 2.37; C11 1.71 1.87 2.92; H12 1.97 2.94 3.00; H13 1.59 1.45 3.93; H14 2.54 1.36 2.43; N15 0.45 1.72 2.14; C16 -0.61 2.46 2.86; H17 -1.56 2.41 2.32; H18 -0.75 2.06 3.88; H19 -0.33 3.53 2.95; Ta20 4.53 -3.39 1.79; Cl21 4.58 -3.33 4.22; Cl22 2.20 -4.27 2.34; Cl23 7.01 -3.00 2.36; Cl24 5.16 -5.85 2.30; Cl25 3.35 -1.19 2.20; Ta(s) 0.45 -0.37 -1.23; Al(s) 0.71 2.32 0.16; Al(s) -2.09 -1.27 0.16; Ta(s) 4.71 -3.72 -1.17; Al(s) 4.52 -6.24 0.11; Al(s) 4.98 -1.15 0.09; Al(s) 7.13 -2.90 0.10; Al(s) 2.28 -4.57 0.07"}}, "notes": ["Whatever has over nine atoms other than H is in a wider cell than the rest. Each energy is taken against its own cell's clean slab.", "In optB88-vdW the top lies below the reactants or the products, so the barrier is only the rise to the higher of those."], "doubts": ["Some of these results are doubtful; see the notes after them."], "notes_on_the_results": {"doubts": ["TaCl4* had the program's warning on its electronic state: unconfirmed state.", "The minimum just before the top, with the reactants side by side, lies 0.14 eV below them apart, so the barrier from there is that much higher."]}, "run_times": ["a search for a fragment's poses with the learned potential PET-MAD (131 atoms): 1,798 s on 16 vCPUs (Intel Xeon).", "a search for a step's saddles with the learned potential PET-MAD (137 atoms): 4,315 s on 16 vCPUs (Intel Xeon).", "rev-vdW-DF2 search for a saddle and its ends in our DFT code, with the learned potential PET-MAD choosing the steps (137 atoms): 2,925 s on 16 vCPUs (Intel Xeon).", "rev-vdW-DF2 relaxation of a slab in our DFT code (112 atoms): 74 s on 16 vCPUs (AMD EPYC).", "rev-vdW-DF2 single point on a slab in our DFT code, with a search for lower electronic states, 2 runs (112 atoms): 42 to 577 s each on 16 vCPUs (AMD EPYC).", "r²SCAN+rVV10 single point on a slab in our DFT code, with a search for lower electronic states (112 atoms): 257 s on 16 vCPUs (AMD EPYC).", "optB88-vdW single point on a slab in our DFT code, with a search for lower electronic states (112 atoms): 103 s on 16 vCPUs (AMD EPYC).", "RPBE single point on a slab in our DFT code, with a search for lower electronic states (112 atoms): 89 s on 16 vCPUs (Intel Xeon).", "searches for saddles and their ends with a learned potential, and not DFT (137 atoms): 63 s on one shared H100.", "a run of our DFT code that needed more memory (137 atoms): 377 s on 16 vCPUs (AMD EPYC).", "rev-vdW-DF2 single point on a slab in our DFT code, with a search for lower electronic states (137 atoms): 989 s on 32 vCPUs (Intel Xeon).", "r²SCAN+rVV10 single point on a slab in our DFT code, with a search for lower electronic states (137 atoms): 325 s on 32 vCPUs (Intel Xeon).", "optB88-vdW single point on a slab in our DFT code, with a search for lower electronic states (137 atoms): 453 s on 32 vCPUs (Intel Xeon).", "RPBE single point on a slab in our DFT code, with a search for lower electronic states (137 atoms): 652 s on 32 vCPUs (Intel Xeon).", "rev-vdW-DF2 force constants of an adsorbate by finite differences in our DFT code, 5 runs (137 atoms): 983 to 3,856 s each on 16 vCPUs (AMD EPYC, Intel Xeon)."]}